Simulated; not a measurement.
{"formula": "Ba4RhO6", "space_group": "R-3c", "property": "surface energy and band edges", "of": {"face": "(1 0 -1 1)", "termination": "half a plane of Rh, with 2 O at 0.48 Å beneath it as cut"}, "method": {"name": "r²SCAN on a slab, with HSE06 for the band edges that are marked so", "program": "dft", "known_error": "Magnets with a gap are untested, and on ten faces of other crystals ionisation energies were on average 0.8 eV too low in r²SCAN and 0.4 eV off in HSE06, and up to 1.7 and 1.1 too low."}, "notes": ["The slab was started in the crystal's magnetic order, and no other was tried at the face.", "The band edges given are the crystal's own.", "The surface stress is rough: in our test on one face of a metal, it went from 0.8 to 1.9 N/m with the mesh and the thickness.", "The moments are sizes, for each element's outermost atoms, however deep those lie. Each is within a sphere whose radius is about 0.4 of its atom's shortest bond, so a change in that bond at the face changes the value by that alone.", "The cut leaves half of one plane on each side, and a face that ends in a whole plane can have very different values.", "The cut breaks 19.1 Ba–O (2.61 to 2.83 Å) and 5.7 Rh–O (2.04 to 2.12 Å) bonds per nm², for the two new faces together.", "The slab's atoms weren't shaken in DFT, so any distortion that orders the orbitals at the face may have been missed. In our tests with a U on six faces whose ions have a choice of orbitals, shaking lowered two surface energies, by 12 and 23%.", "The slab is bare and stoichiometric. A learned potential (PET-OMat) chose its cut and starting positions, from which r²SCAN relaxed it, with its middle held. A reconstruction may have been missed.", "The remaining notes are on the crystal's structure and ground state.", "r²SCAN can choose the wrong magnetic order, or give one to a crystal that really has none."], "caution": "Some of these results are doubtful; see the notes after them.", "structure": {"cell": {"a": 10.223, "c": 12.652}, "sites": [["Ba", "6a", 0, 0, 0.25], ["Ba", "18e", 0.3691, 0, 0.25], ["Rh", "6b", 0, 0, 0], ["O", "36f", 0.0219, 0.176, 0.4064]], "relaxed_in": "r²SCAN", "starting_structure": "a calculated one from the Alexandria database", "slab": {"atoms": 132, "thickness_A": 21.9, "surface_cell": {"a": 10.18, "b": 10.29, "gamma": 90.0}}}, "values": {"surface_energy_J_per_m2": 1.0, "ionisation_energy_eV": 3.71, "electron_affinity_eV": 3.5, "ionisation_energy_hse06_eV": 4.0, "electron_affinity_hse06_eV": 2.49, "work_function_eV": 3.65, "gap_at_face_eV": 0.0, "tensile_surface_stress_averaged_over_directions_N_per_m": -0.5, "outer_atoms_move_out_from_slab_middle_A": {"Rh": -0.27}, "moment_within_spheres_of_topmost_atoms_μB": {"Rh": 0.26}, "their_moment_within_spheres_in_the_crystal_μB": {"Rh": 0.51}}, "ground_state": {"method": "r²SCAN", "program": "dft", "energy_above_hull_meV_per_atom": 0, "magnetic_order": "antiferromagnetic"}, "notes_on_the_results": {"notes": ["Relaxing moves O atoms by up to 1.6 Å, so the values are of a face that has rearranged, and may no longer end as it was cut.", "The slab has next to no gap. That may be because its faces have states of their own, but also because its d or f electrons have filled other orbitals than in the crystal, so all its values are doubtful.", "HSE06 was run on a mesh that is coarse for a slab with no gap, so its band edges are less sure.", "HSE06 changes the step in potential across the face by 0.6 eV, far more than usual, so its band edges are less sure.", "Another cut of this face gives 0.9 J/m², as the mean of its two sides.", "Another cut of this face gives 0.95 J/m², as the mean of its two sides.", "The remaining notes are on the crystal's structure and ground state.", "A distortion to a lower symmetry strains the crystal by up to 0.5% and shifts atoms by up to 0.05 Å, which is averaged out in the structure that is given.", "Without a U, the gap in r²SCAN of a compound with moments on an open d shell can be several times too narrow.", "The ground state leaves out spin–orbit coupling, which is strong on Rh, and can change or remove the moments, and with them the order and any gap."]}, "run_times": {"this_property": ["The learned potential PET-OMat, first guess at the structure, which DFT may not use (44 atoms): 7 s on 4 vCPUs (Intel Xeon).", "The learned potential PET-OMat, screening and relaxations of candidate slabs, 5 runs: from 8 s (at most 96 atoms) to 5.0 min (at most 200 atoms, 4 faces) on 16 vCPUs (AMD EPYC), summing to 14 min.", "r²SCAN relaxation in a fixed cell, 9 runs (spin-polarised, cell with vacuum): from 6.9 min (88 atoms, 12 k-points, 7 steps) to 37 min (88 atoms, 9 k-points, 24 steps) on 16 vCPUs (Intel Xeon), summing to 3.0 h.", "r²SCAN relaxation in a fixed cell, 3 runs (spin-polarised, cell with vacuum): from 40 min (132 atoms, 16 k-points, 9 steps) to 56 min (132 atoms, 12 k-points, 12 steps) on 32 vCPUs (Intel Xeon), summing to 2.3 h.", "r²SCAN single point, 18 runs (spin-polarised): from 43 s (44 atoms, 48 k-points) to 30 min (132 atoms, 9 k-points, cell with vacuum) on 16 vCPUs (Intel Xeon), summing to 2.4 h.", "r²SCAN single point, 4 runs (spin-polarised, cell with vacuum): from 17 min (132 atoms, 36 k-points) to 68 min (220 atoms, 24 k-points) on 32 vCPUs, summing to 2.3 h.", "r²SCAN single point with band energies, 5 runs (spin-polarised): from 20 s (44 atoms, 12 k-points, bands at 1 k-point) to 25 min (132 atoms, 12 k-points, bands at 17 k-points, cell with vacuum) on 16 vCPUs (Intel Xeon), summing to 66 min.", "r²SCAN single point with band energies, 2 runs (bands at 14 k-points, spin-polarised, cell with vacuum): 31 min (132 atoms, 36 k-points) and 1.9 h (220 atoms, 24 k-points) on 32 vCPUs (Intel Xeon).", "HSE06 single point with band energies (44 atoms, 12 k-points, bands at 1 k-point, spin-polarised): 1.8 min on 32 vCPUs (Intel Xeon).", "HSE06 single point (88 atoms, 6 k-points, spin-polarised, cell with vacuum): 12 min on 32 vCPUs (Intel Xeon).", "HSE06 single point, 3 runs (88 atoms, 4 k-points, spin-polarised, cell with vacuum): 20 to 24 min each on 16 vCPUs (Intel Xeon), summing to 68 min.", "HSE06 single point, out of memory (132 atoms, 4 k-points, spin-polarised, cell with vacuum): 33 s on 16 vCPUs (Intel Xeon).", "Together these used 358 vCPU-hours.", "These runs were for 5 cuts of its faces together."]}}